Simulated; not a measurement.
{"formula": "Li6NpO6", "space_group": "R-3m", "property": "Bader charges", "method": {"name": "r²SCAN+U (U = 1 eV on Np), with Bader's analysis of the density", "program": "our DFT code", "known_error": "In our tests on over 100 crystals, our DFT code's and VASP's mean charges of an element differed by 0.01 e in the median, and by about 0.3 e at most, in perchlorates, where our DFT code's match a calculation with all the electrons."}, "notes": ["A Bader charge is not an oxidation state: in a salt it's usually smaller, and in an alloy it also counts how the atoms share the space.", "Our own script averages the atoms' charges, and gives any maximum of the density on a bond between two like atoms of a non-metal or metalloid to those atoms.", "The values leave out spin–orbit coupling.", "The remaining notes are on the crystal's structure and ground state.", "The ground state's moments on neptunium are the spins alone, without the orbital moments that spin–orbit coupling brings. The real moments on neptunium, and their order, may be quite different, or they may vanish.", "With spin–orbit coupling a gap in r²SCAN+U is usually too narrow, so it needn't be nearer the real one than the gap without.", "r²SCAN+U can choose the wrong magnetic order, or give one to a crystal that really has none."], "caution": "The crystal's structure or ground state is in some doubt; see the notes after the results.", "values": {"mean_charges_e": {"Li": 0.89, "Np": 2.79, "O": -1.35}, "mean_basin_volumes_Å3": {"Li": 3.1, "Np": 14.3, "O": 18.3}}, "structure": {"cell": {"a": 8.319, "c": 7.353}, "sites": [["Li", "18f", 0.354, 0, 0], ["Np", "3a", 0, 0, 0], ["O", "18h", 0.1232, 0.8768, 0.1464]], "relaxed_in": "r²SCAN+U (U = 1 eV on Np)", "starting_structure": "a calculated one, made by putting other elements into a structure from the Materials Project or the Crystallography Open Database and relaxing it with the learned potential PET-OMat"}, "ground_state": {"method": "r²SCAN+U", "program": "our DFT code", "energy_above_hull_meV_per_atom": 0, "magnetic_order": "antiferromagnetic", "kind_of_order_is_decided_in_this_method": false}, "notes_on_the_results": {"notes": ["The basins leave out 3% of the cell, where the density is under 0.001 electrons per bohr³.", "The remaining notes are on the crystal's structure and ground state.", "The magnetic order is undecided, since the lowest states are too close to rank with confidence.", "The gap depends on the order: in r²SCAN+U and on the same k-points, another state, with a net moment of 1.0 μB per formula unit, has a gap that is 0.10 eV narrower."]}, "run_times": {"this_property": ["Our DFT code, r²SCAN+U single point with Bader charges (26 atoms, 175 k-points, spin-polarised): 28 s on 16 vCPUs (Intel Xeon)."]}}